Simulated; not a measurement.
{"formula": "PdSe2", "space_group": "Pa-3", "property": "relaxed structure and ground state", "method": {"name": "revPBE+D3", "program": "dft", "in_general": "The crystal is relaxed with density functional theory in a plane-wave PAW code, using revPBE+D3, with spin. That is revPBE, a GGA functional, with the D3(BJ) correction for dispersion forces. DFT starts from a learned potential's guess (PET-MAD or PET-OMat) where that lies near the starting structure, and from the starting structure too where the guess goes far. A few collinear magnetic orders are tried wherever a moment survives, and the relaxation keeps the starting symmetry unless such an order lowers it. All this is at 0 K, for perfectly ordered crystals, without zero-point energy, spin–orbit coupling or a Hubbard U."}, "structure": {"cell": {"a": 6.144}, "sites": [["Pd", "4a", 0, 0, 0], ["Se", "8c", 0.3859, 0.3859, 0.3859]], "relaxed_in": "revPBE+D3", "starting_structure": "a measured one from the Crystallography Open Database", "before_relaxation": {"space_group": "Pbca", "cell": {"a": 5.72, "b": 5.8, "c": 7.67}, "sites": [["Pd", "4a", 0, 0, 0], ["Se", "8c", 0.11, 0.12, 0.41]]}}, "values": {"volume_Å3_per_atom": 19.33, "density_g_per_cm3": 7.57, "formation_energy_eV_per_atom": -0.276, "band_gap_eV": 0.0, "magnetic_order": "none"}, "measured": ["The calculation began from the structure of COD 1539273 (Naturwissenschaften 44, 229, 1957)."], "notes_on_the_results": {"notes": ["Relaxed PdSe₂: space group Pa-3, 12 atoms in the primitive cell, 19.33 Å³ per atom, 7.57 g/cm³", "The crystal began in space group Pbca with 12 atoms in the primitive cell, and ended within 0.03 Å of this higher symmetry.", "Neighbours: Pd has 6 Se at 2.57 Å [PdSe₆ octahedron, angles 86 to 94°]. Se has 1 Se at 2.43 Å and 3 Pd at 2.57 Å.", "The strongest bonds, judged by their lengths, began as layers and now form a three-dimensional network. A bond that joins them, Pd–Se, has shortened from 3.28 to 2.57 Å.", "DFT ends in this structure from a learned potential's guess, which lay near the starting structure.", "Formation energy: −0.276 eV per atom, from fcc Pd (space group Fm-3m) and trigonal Se (space group P3_121).", "Magnetism: no moments. No lower state came from starting with parallel or opposed spins.", "Band gap (revPBE+D3): none, so it is a metal. The density of states at the Fermi level, averaged over about 0.1 eV, is 0.56 per eV per atom."]}, "run_times": {"this_calculation": ["revPBE+D3 single point, 8 runs: from 7 s (12 atoms, 128 k-points, light settings) to 2.0 min (24 atoms, 64 k-points, spin-polarised, light settings) on 4 vCPUs, summing to 6.4 min.", "revPBE+D3 single point (24 atoms, 4×4×4 k-mesh, spin-polarised, light settings): 45 s on 16 vCPUs (AMD EPYC).", "revPBE+D3 relaxation (12 atoms, 72 k-points, 20 steps): 2.3 min on 4 vCPUs (AMD EPYC).", "revPBE+D3 relaxation, 2 runs (12 atoms): 23 s (200 k-points, 7 steps) and 32 s (392 k-points, 5 steps) on 16 vCPUs (AMD EPYC).", "revPBE+D3 single point with band energies (12 atoms, 200 k-points, bands at 184 k-points): 13 s on 16 vCPUs (AMD EPYC).", "s-dftd3, D3 dispersion energies at several volumes (12 atoms): 1 s on 4 vCPUs (AMD EPYC).", "Together these used 65 vCPU-minutes."]}}